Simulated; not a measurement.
{"formula": "NiPd(BO3)2", "space_group": "R-3", "property": "refractive index and optical absorption", "method": {"name": "r²SCAN+U by independent particles, moved to HSE06's gap, without excitons, local fields, phonons or spin–orbit coupling", "program": "dft", "known_error": "We have no test on magnets, and in our tests on 54 other crystals with direct gaps over 1.2 eV, it missed the refractive index measured below the gap by 3% on average."}, "notes": ["In a magnet one shift for all transitions is crude, and those within an ion's own shell, which colour many such crystals, are missing.", "The onsets share the error of HSE06's gap. In our tests on 44 magnetic insulators of 3d metals, HSE06 missed the measured gap, mostly an edge of absorption, by 0.7 eV on average, and was usually too wide.", "The remaining notes are on the crystal's structure and ground state.", "In our tests on oxides of divalent Mn or Ni, the gap in r²SCAN with a U was mostly too narrow, by up to 1.8 eV.", "r²SCAN+U can choose the wrong magnetic order, or give one to a crystal that really has none."], "caution": "Some of these results are doubtful; see the notes after them.", "structure": {"cell": {"a": 4.63, "c": 14.526}, "sites": [["Ni", "3a", 0, 0, 0], ["Pd", "3b", 0, 0, 0.5], ["B", "6c", 0, 0, 0.2454], ["O", "18f", 0.003, 0.298, 0.2477]], "relaxed_in": "r²SCAN+U (U = 2.4 eV on Ni)", "starting_structure": "a guess, made by putting other elements into another crystal's structure, and relaxing or resizing it with learned potentials"}, "values": {"refractive_index_at_long_wavelengths": 2.41, "electronic_permittivity": 5.79, "refractive_index_at_589_nm": 2.61, "refractive_index_at_589_nm_by_polarisation": {"across c": 2.71, "along c": 2.41}, "birefringence_at_long_wavelengths": 0.24, "birefringence_at_589_nm": 0.304, "abbe_number": 7.8, "onset_of_direct_absorption_at_1_per_μm_eV": 3.18, "onset_above_band_gap_eV": 0.12, "onset_of_direct_absorption_at_10_per_μm_eV": 3.27, "direct_absorption_at_589_nm_per_μm": 0, "efficiency_of_an_ideal_solar_cell_0.5_μm_thick_by_direct_absorption_percent": 2.8}, "ground_state": {"method": "r²SCAN+U", "program": "dft", "energy_above_hull_meV_per_atom": 0, "magnetic_order": "antiferromagnetic"}, "notes_on_the_results": {"notes": ["Every transition is moved up by 1.20 eV, which makes the least direct gap 3.17 eV, as in HSE06. The band gap in HSE06 is 3.06 eV, and without phonons nothing is absorbed between the two.", "The transition across r²SCAN+U's least direct gap is weak: its Kane energy 2|p|²/m is 0.07 eV, as a mean over polarisations (0.11 across c and 0.00 along c). No transition at that point up to 3.0 eV higher has a mean Kane energy of 1 eV.", "The polarisations' onsets lie close together: their spread, from where one reaches 1 per μm to where all do, is 0.04 eV.", "Up to 10 eV, the mean ε₂, smoothed, has peaks of 12 at 3.6 eV and 5.5 at 5.6 eV.", "Sunlight (AM1.5G) offers 1.6 mA/cm² above the band gap of 3.06 eV, of which a film 500 nm thick on a mirror, with no reflection at its front, absorbs 1.1 by direct transitions. With only the radiative loss of a perfect absorber with that gap, a film's efficiency would be 2.8%.", "The order of its spins splits polarisations that the given structure makes alike, so the spread of the onsets is unsure, and the birefringence may owe something to that order."]}, "run_times": {"this_property": ["HSE06 single point with band energies (20 atoms, 48 k-points, bands at 7 k-points, spin-polarised): 84 s on 16 vCPUs (AMD EPYC).", "r²SCAN+U single point with independent-particle optics, 2 runs (20 atoms, 256 k-points, spin-polarised): 47 s (1 k-point for the optics, 46 empty bands) and 50 min (67 empty bands) on 16 vCPUs (AMD EPYC).", "Together these used 14 vCPU-hours."]}}